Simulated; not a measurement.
{"formula": "FeI2", "space_group": "C2/m", "property": "relaxed structure and formation energy", "method": {"name": "r²SCAN+U+rVV10 (U = 2.5 eV on Fe)", "program": "our DFT code", "known_error": "On oxides and halides with a U in our tests, it missed measured formation enthalpies by 0.03 eV per atom and volumes by 2% on average. Its competing phases and elements may have used any of our builds. Put on one zero, their energies agreed within 0.13 meV per atom in nine of ten, but about one magnetic run in fifty ended in another state."}, "notes": ["A learned potential took the relaxation's first steps, and DFT finished it. No distortion of lower symmetry was looked for, except any that an order of spins or orbitals brings, so the crystal may be unstable against one.", "The values with spin–orbit coupling rest on a further run, with no atom moved and the spins started along c. All the others leave it out. In our tests on six compounds, our DFT code and VASP differed by 0.01 eV per atom on average in the coupling's effect on the formation energy.", "The hull is built from a list of measured and predicted phases of these elements, in the same method. Most of those were relaxed by a learned potential and then loosely by DFT, which in a few left the potential's cell as it was.", "The energies of the metals with a U, and of O₂, F₂ and Cl₂, each have a shift that is fitted to measured formation enthalpies.", "The formation energy is relative to Fe's fitted energy and solid I₂.", "Its gap is called direct or indirect in the zone of the magnetic cell, which is twice as large as the crystal's primitive cell and folds its bands.", "In our tests on five chlorides and bromides, the gap in r²SCAN with a U was up to 1.5 eV too narrow.", "With spin–orbit coupling a gap in r²SCAN+U+rVV10 is usually too narrow, so it needn't be nearer the real one than the gap without.", "r²SCAN+U+rVV10 can choose the wrong magnetic order, or give one to a crystal that really has none.", "With a U, an order of the d orbitals can distort a crystal far more than it really does."], "caution": "Some of these results are doubtful; see the notes after them.", "structure": {"cell": {"a": 6.956, "b": 4.119, "c": 6.773, "beta": 90.5}, "sites": [["Fe", "2a", 0, 0, 0], ["I", "4i", 0.3326, 0, 0.2397]], "relaxed_in": "r²SCAN+U+rVV10 (U = 2.5 eV on Fe)", "before_relaxation": {"source": "a calculated one from the Materials Project", "space_group": "P-3m1", "cell": {"a": 4.038, "c": 7.041}, "sites": [["Fe", "1a", 0, 0, 0], ["I", "2d", "1/3", "2/3", 0.2272]]}}, "values": {"formation_energy_eV_per_atom": -0.431, "energy_above_hull_meV_per_atom": 0, "band_gap_eV": 2.32, "gap_is_direct": false, "least_direct_gap_eV": 2.46, "density_g_per_cm3": 5.3, "volume_Å3_per_atom": 32.35, "magnetic_order": "antiferromagnetic", "kind_of_order_is_decided_in_this_method": true, "net_moment_μB_per_formula_unit": 0.0, "formation_energy_with_spin_orbit_eV_per_atom": -0.414, "band_gap_with_spin_orbit_eV": 2.18, "dimensions_of_bonding": 2, "is_polar": false, "nearest_neighbours_Å": {"Fe–I": 2.81}, "neighbours": {"Fe": "6 I (2 at 2.81 and 4 at 2.88 Å) [FeI₆ octahedron]", "I": "3 Fe (1 at 2.81 and 2 at 2.88 Å)"}, "lowest_mixture_of_other_formulas": [{"formula": "FeI3", "space_group": "R-3", "share_of_atoms": 0.889, "formation_energy_eV_per_atom": -0.263, "structure_is_by_analogy": true}, {"formula": "Fe", "share_of_atoms": 0.111}], "energy_above_that_mixture_meV_per_atom": -197}, "measured": ["Measured at an unlisted temperature, in space group P-3m1: a = 4.040 Å and c = 6.750 Å (Wyckoff, Crystal Structures, volume 1, 1963; COD 9009103). The relaxed volume is 1.7% larger. Only the cell is compared, since that entry's coordinates are uncertain. The relaxed crystal is less symmetric than the measured one: its cell's shape differs by strains of up to 1.4%.", "The measured enthalpy of formation is −0.408 eV per atom, at 298 K, by solution calorimetry, taken here to be of the form with space group P-3m1 (assessed by Parker and Khodakovskii, Journal of Physical and Chemical Reference Data, 1995).", "The measured magnetic order is antiferromagnetic, in up-up-down-down stripes within each layer, at 1.8 K, by neutron diffraction, on a single crystal (Bai et al., arXiv:2004.05623, 2020).", "The measured ordered moment of its Fe atoms is 3.7 μB (quoted by McGuire, arXiv:1704.08225, 2017).", "The measured Néel temperature is 9.5 K (quoted by Bai et al., arXiv:2004.05623, 2020).", "A measured enthalpy of formation is usually for about 298 K, and from the elements in their standard states. It includes zero-point motion and the heat that the compound and its elements take up from 0 K, which a calculated formation energy leaves out.", "A real order can be non-collinear, or repeat over a longer distance than any of the few arrangements that are calculated.", "An ordered moment that is measured by neutrons includes the orbital part, and in an antiferromagnet is lowered by zero-point fluctuations of the spins, while a calculated one is the spin within a sphere.", "Measured on FeI2 (hexagonal, P-3m1): density 5315 kg/m³ (298 K).", "Measured on FeI2 (hexagonal, P-3m1): density 5.31 g/cm³.", "Measured on FeI2 (P-3m1): density 5.315 g/cm³.", "Measured on FeI2 (P-3m1): formation enthalpy -24.2 kcal/mol (298 K).", "Measured on FeI2 (P-3m1): formation enthalpy -113 kJ/mol (298 K)."], "notes_on_the_results": {"notes": ["The crystal's relaxation began in space group P-3m1 with 3 atoms in the primitive cell, and didn't keep that symmetry.", "Through its 6 I, Fe shares edges with 6 Fe.", "The strongest bonds, judged by their lengths, form layers, and the shortest contact between those is I–I at 4.21 Å.", "An estimate puts this formula's other structure higher. It rests on a stored DFT result in our DFT code's r²SCAN+U, shifted by a fit to the scale of our DFT code's r²SCAN+U+rVV10. Only the shift depends on a structure that a learned potential relaxed.", "The lowest calculated mixture of competing phases rests on the fitted energy of Fe, with which that metal's compounds are usually off by 0.1 eV for each of its atoms, and seldom by over 0.3. Alloys and other metal-rich compounds of Fe are left out in r²SCAN+U+rVV10, and one of them might lower the mixture.", "In rougher runs, whose k-points may differ, another magnetic order lies only 1.5 meV per Fe below the one that is given, and has a gap in r²SCAN+U+rVV10 that is about 0.4 eV narrower.", "Occupations of the d shells' natural orbitals, out of 1 for each spin, with U = 2.5 eV on Fe: Fe, majority 1.00 × 5 and minority 0.99, 0.20, 0.10, 0.03 × 2.", "The electrons with a U may settle in several states, and this is the lowest that a search found in this cell. The orbitals with a U have less symmetry than the starting structure, and the atoms were free to follow."]}, "run_times": {"relaxation_and_ground_state": ["Our DFT code, r²SCAN+U+rVV10 single point, 9 runs (3 atoms, spin-polarised): from 8 s (108 k-points, light settings) to 26 s (144 k-points) on 4 vCPUs (AMD EPYC), summing to 2.1 min.", "Our DFT code, r²SCAN+U+rVV10 search for the lowest filling of the orbitals, 3 runs (spin-polarised, light settings): from 16 s (3 atoms, 30 k-points) to 1.9 min (6 atoms, 16 k-points) on 4 vCPUs (AMD EPYC), summing to 3.4 min.", "Our DFT code, r²SCAN+U+rVV10 single point, 14 runs: from 4 s (3 atoms, 96 k-points, light settings) to 34 s (6 atoms, 54 k-points, spin-polarised, light settings) on 4 vCPUs (AMD EPYC), summing to 3.2 min.", "Our DFT code, r²SCAN+U+rVV10 relaxation, 3 runs (3 atoms, spin-polarised): from 43 s (96 k-points, 5 steps) to 3.0 min (144 k-points, 11 steps) on 4 vCPUs (AMD EPYC), summing to 5.2 min.", "Our DFT code, r²SCAN+U+rVV10 relaxation (3 atoms, 384 k-points, spin-polarised, 5 steps): 38 s on 16 vCPUs (Intel Xeon).", "Our DFT code, r²SCAN+U+rVV10 relaxation, 3 runs (6 atoms, spin-polarised): from 18 s (192 k-points, 5 steps) to 48 s (192 k-points, 4 steps) on 16 vCPUs (AMD EPYC), summing to 1.9 min.", "Our DFT code, r²SCAN+U+rVV10 single point with band energies, 3 runs (6 atoms, 192 k-points, spin-polarised): from 10 s (bands at 15 k-points) to 20 s (bands at 120 k-points) on 16 vCPUs (AMD EPYC), summing to 49 s.", "Our DFT code, r²SCAN+U+rVV10 single point with band energies (6 atoms, 45 k-points, bands at 12 k-points, spin-polarised): 14 s on 4 vCPUs (AMD EPYC).", "Our DFT code, r²SCAN+U+rVV10+SOC single point with band energies, 2 runs (6 atoms, 45 k-points): 57 s (bands at 12 k-points) and 6.8 min (with a search for the band edges over many further k-points) on 16 vCPUs (AMD EPYC).", "Together these used 3.9 vCPU-hours."]}}